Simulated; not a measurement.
{"material": "amorphous Si₆₈Sr₂₀Al₁₂ oxide", "family": "silicate glasses and oxynitrides", "design": {"base": "Si", "second": "Al", "second_percent": 12, "third": "Sr", "third_percent": 20, "fourth": null, "fourth_percent": 0, "nitrogen": 0}, "nominal_atomic_percent": {"Al": 4.38, "O": 63.5, "Si": 24.82, "Sr": 7.3}, "method": "One cell of this glass, which learned potentials quenched from the melt and DFT then relaxed. One cell's values scatter about the glass's. Springs kept the hot anions from pairing. So fast a quench leaves more disorder than a real glass has, and the composition may really crystallise or unmix. VASP then calculated the cells in r²SCAN+rVV10 at one k-point, without spin. A cell counts as relaxed if no force is over 0.15 eV/Å. A learned potential proposes how the ions follow a strain or a field, and directions in which it slides are pinned. That can leave one cell's modulus a fifth too high. The moduli are Voigt's averages, an upper bound. Neighbours are counted within 1.32 times the cation's usual distance to its three nearest anions, and their means are over the cations. The mean bond length averages each kind of bond's median. The formation energy is from the elements' crystals and molecules, whose runs had their own cutoff and k-meshes, with no correction. The electrons' responses are plain r²SCAN's. The spectrum is of independent electrons on a finer mesh, with the empty bands raised by HSE06's shift. Tauc's line is fitted where α is 30,000 to 200,000 per cm, and no gap is given where it ends well below the cells' lowest transitions. The index is at 633 nm, from ε∞ in a finite field, with that spectrum's dispersion.", "check_against_measurements": {"summary": "Against measurements on dense films and bulk glasses of oxides and oxynitrides, this method's mean error, and its root-mean-square error in a change, were: density 1% low and 5% (45 cases); Young's modulus 18% low and 21% (29 cases); index 1% high and 3% (34 cases); dielectric constant κ 3% low and 37% (76 cases); Tauc gap 13% low and 23% (31 cases, and 1 with no value). Over amorphous materials of all sorts, they were 1% high and 2% for 50 bond lengths, and 1% high and 13% for 53 coordination numbers. No formation energy or thermal conductivity was compared.", "properties": {"density": {"bar": "met", "least_change_taken_as_resolved": "12%"}, "Young's modulus": {"bar": "missed, with an error in a change of 21% (23% among films), against a bar of 11% and 64% for predicting no change", "least_change_taken_as_resolved": "26%"}, "refractive index": {"bar": "missed, with an error in a change of 4.1% among films, against a bar of 3.5% and 19% for predicting no change", "least_change_taken_as_resolved": "7%"}, "dielectric constant κ": {"bar": "missed, with an error in a change of 37% (45% among films), against a bar of 15% and 90% for predicting no change", "least_change_taken_as_resolved": "57%"}, "Tauc gap": {"bar": "missed, with an error in a change of 23%, against a bar of 9% and 39% for predicting no change", "least_change_taken_as_resolved": "26%"}, "mean bond length": {"bar": "missed, with an error in a change of 2.7% among films, against a bar of 2% and 22% for predicting no change", "least_change_taken_as_resolved": "4%"}, "mean coordination number": {"bar": "missed, with an error in a change of 13% (15% among films), against a bar of 10% and 69% for predicting no change", "least_change_taken_as_resolved": "17%"}}}, "atoms_in_the_cell": {"Al": 6, "O": 64, "Si": 24, "Sr": 7}, "density_g_per_cm3": 2.881, "youngs_modulus_gpa": 71.307, "mean_coordination": 4.432, "mean_bond_length_angstrom": 1.914, "formation_energy_ev_per_atom": -3.118, "static_dielectric_constant": 6.455, "refractive_index": 1.56, "tauc_gap_ev": 6.776, "bulk_modulus_gpa": 49.647, "shear_modulus_gpa": 28.283, "electronic_dielectric_constant": 2.401, "hse06_gap_between_levels_at_gamma_ev": 5.188, "failures": [], "structure_from_the_learned_potential": {"cubic_cell_side_angstrom": 11.271, "positions_angstrom": {"Al": [[4.734, 8.557, 0.454], [8.105, 0.386, 4.41], [8.652, 5.633, 4.253], [4.186, 0.336, 1.518], [1.057, 9.885, 8.255], [9.451, 5.386, 8.609]], "O": [[10.812, 4.889, 7.671], [10.291, 6.309, 9.857], [5.167, 10.043, 1.464], [7.101, 10.703, 3.352], [1.56, 0.407, 5.41], [4.352, 8.926, 5.76], [3.45, 2.203, 5.343], [2.557, 0.005, 1.159], [4.968, 7.066, 4.183], [5.899, 8.437, 10.453], [10.966, 5.013, 0.751], [0.076, 0.854, 0.608], [1.607, 4.882, 2.965], [4.974, 7.254, 1.574], [7.417, 8.951, 8.409], [3.754, 4.591, 9.272], [1.155, 6.978, 0.079], [1.738, 11.223, 9.121], [10.771, 10.111, 7.505], [7.36, 4.283, 0.082], [8.539, 3.918, 9.035], [6.386, 3.355, 6.645], [0.894, 8.591, 9.412], [4.385, 6.343, 6.742], [7.312, 0.102, 0.753], [0.669, 9.521, 0.472], [9.568, 11.203, 10.091], [7.518, 1.906, 4.886], [9.264, 4.91, 2.743], [8.137, 7.2, 3.566], [9.122, 8.366, 6.537], [9.425, 2.461, 11.11], [11.238, 1.854, 9.348], [2.593, 7.314, 2.855], [4.14, 5.15, 2.656], [0.833, 4.183, 5.504], [2.852, 4.238, 0.593], [1.527, 6.886, 5.086], [9.304, 7.08, 1.214], [7.425, 8.821, 1.517], [1.261, 4.796, 9.868], [2.03, 2.002, 7.523], [4.373, 0.685, 3.226], [11.2, 6.736, 2.891], [3.017, 2.764, 2.804], [5.416, 3.063, 3.96], [9.759, 5.562, 5.506], [9.684, 0.495, 3.602], [0.63, 10.684, 2.777], [7.126, 2.003, 10.014], [5.05, 1.257, 0.31], [3.142, 8.703, 11.079], [8.661, 10.921, 5.962], [3.836, 0.08, 6.803], [7.242, 4.641, 4.461], [10.731, 9.668, 4.885], [6.207, 10.964, 9.65], [4.762, 9.311, 8.275], [2.277, 9.281, 7.152], [9.672, 9.289, 2.544], [2.416, 2.402, 10.073], [8.121, 6.442, 8.071], [6.612, 7.599, 6.213], [9.92, 2.901, 5.998]], "Si": [[2.67, 1.132, 6.292], [10.351, 1.211, 10.595], [4.131, 6.783, 2.842], [5.046, 7.409, 5.779], [4.109, 2.121, 3.87], [1.588, 8.463, 10.871], [8.143, 3.24, 10.481], [6.79, 10.291, 1.851], [1.352, 6.383, 3.602], [10.442, 10.371, 3.434], [2.668, 3.997, 10.249], [3.815, 9.757, 7.072], [7.808, 7.807, 7.267], [1.538, 1.539, 9.022], [6.642, 3.257, 5.076], [6.399, 0.8, 10.835], [9.812, 9.81, 6.263], [0.286, 5.767, 10.706], [10.632, 4.344, 6.142], [2.866, 4.244, 2.185], [8.62, 8.081, 2.329], [6.061, 9.421, 9.214], [10.226, 5.862, 1.894], [1.022, 10.947, 1.172]], "Sr": [[2.082, 5.466, 7.139], [1.995, 9.338, 4.632], [5.866, 4.966, 8.295], [8.375, 1.835, 7.431], [9.623, 8.882, 10.234], [0.31, 2.225, 4.251], [6.617, 5.018, 2.064]]}}, "structure_relaxed_by_dft": {"cubic_cell_side_angstrom": 11.255, "positions_angstrom": {"Al": [[4.718, 8.551, 0.451], [8.077, 0.398, 4.407], [8.677, 5.649, 4.265], [4.183, 0.358, 1.504], [1.046, 9.864, 8.253], [9.437, 5.374, 8.582]], "O": [[10.799, 4.858, 7.658], [10.261, 6.308, 9.831], [5.135, 10.035, 1.467], [7.081, 10.676, 3.366], [1.615, 0.422, 5.351], [4.328, 8.897, 5.733], [3.535, 2.199, 5.375], [2.556, 0.021, 1.174], [4.978, 7.035, 4.162], [5.901, 8.437, 10.451], [10.916, 4.996, 0.735], [0.082, 0.861, 0.59], [1.552, 4.879, 2.953], [4.945, 7.248, 1.563], [7.427, 8.923, 8.402], [3.739, 4.571, 9.28], [1.143, 6.958, 0.083], [1.727, 11.18, 9.151], [10.787, 10.154, 7.449], [7.357, 4.28, 0.118], [8.519, 3.925, 9.033], [6.389, 3.326, 6.676], [0.856, 8.569, 9.401], [4.42, 6.319, 6.729], [7.279, 0.111, 0.766], [0.671, 9.506, 0.481], [9.532, 11.17, 10.09], [7.495, 1.922, 4.859], [9.21, 4.906, 2.73], [8.17, 7.222, 3.592], [9.14, 8.357, 6.532], [9.418, 2.459, 11.1], [11.198, 1.827, 9.306], [2.567, 7.315, 2.858], [4.094, 5.148, 2.656], [0.911, 4.092, 5.543], [2.81, 4.203, 0.605], [1.484, 6.866, 5.082], [9.261, 7.077, 1.19], [7.389, 8.812, 1.521], [1.238, 4.775, 9.85], [2.038, 1.959, 7.521], [4.441, 0.747, 3.191], [11.155, 6.742, 2.855], [2.994, 2.776, 2.853], [5.425, 3.141, 3.961], [9.877, 5.536, 5.426], [9.644, 0.511, 3.578], [0.618, 10.694, 2.768], [7.123, 2.009, 10.006], [5.022, 1.255, 0.267], [3.133, 8.685, 11.042], [8.633, 10.911, 5.952], [3.855, 0.066, 6.809], [7.268, 4.677, 4.54], [10.688, 9.662, 4.845], [6.22, 10.951, 9.614], [4.776, 9.267, 8.25], [2.274, 9.264, 7.155], [9.658, 9.299, 2.478], [2.379, 2.381, 10.075], [8.11, 6.41, 8.005], [6.619, 7.646, 6.175], [9.919, 2.878, 5.969]], "Si": [[2.705, 1.129, 6.28], [10.325, 1.2, 10.572], [4.109, 6.779, 2.834], [5.058, 7.396, 5.754], [4.138, 2.157, 3.879], [1.573, 8.444, 10.852], [8.135, 3.246, 10.48], [6.756, 10.278, 1.863], [1.313, 6.384, 3.587], [10.406, 10.372, 3.396], [2.64, 3.974, 10.245], [3.819, 9.725, 7.061], [7.811, 7.8, 7.242], [1.524, 1.51, 9.012], [6.649, 3.282, 5.102], [6.389, 0.799, 10.806], [9.8, 9.812, 6.242], [0.268, 5.754, 10.683], [10.674, 4.302, 6.128], [2.824, 4.239, 2.195], [8.596, 8.082, 2.321], [6.068, 9.403, 9.197], [10.174, 5.854, 1.874], [1.023, 10.94, 1.166]], "Sr": [[2.111, 5.464, 7.133], [1.96, 9.314, 4.64], [5.86, 4.932, 8.317], [8.393, 1.828, 7.434], [9.567, 8.842, 10.287], [0.319, 2.199, 4.204], [6.583, 4.936, 2.131]]}}, "run_times": ["melt and quench on the learned potential PET-MAD-S 1.6 (with VASP's single points, to correct its pressure), 6 runs (99 to 101 atoms): 5,498 to 10,997 s each on 4 vCPUs (AMD EPYC).", "r²SCAN+rVV10 relaxation in VASP, 6 runs (99 to 101 atoms): 387 to 1,613 s each on 16 vCPUs (AMD EPYC, Intel Xeon).", "r²SCAN response to a field in VASP, 4 runs (99 to 101 atoms): 792 to 1,695 s each on 16 vCPUs (AMD EPYC, Intel Xeon).", "r²SCAN+rVV10 force constants in VASP, 4 runs (99 to 101 atoms): 314 to 793 s each on 16 vCPUs (AMD EPYC, Intel Xeon).", "r²SCAN+rVV10 elastic constants in VASP, 6 runs (99 to 101 atoms): 449 to 1,079 s each on 16 vCPUs (AMD EPYC).", "HSE06 levels in VASP, 4 runs (99 to 101 atoms): 149 to 216 s each on 16 vCPUs (AMD EPYC).", "r²SCAN optical spectrum in VASP, 4 runs (99 to 101 atoms): 541 to 899 s each on 16 vCPUs (AMD EPYC).", "r²SCAN response to a field in VASP (again, by damped steps, as the Born charges had missed their sum rule) (101 atoms): 2,931 s on 16 vCPUs (AMD EPYC)."]}